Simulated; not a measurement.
{"formula": "MgFeSi2O6", "space_group": "C2/c", "property": "band gap", "method": {"name": "HSE06, without phonons or spin–orbit coupling", "program": "dft", "known_error": "In our tests on 44 magnetic insulators of 3d metals, HSE06 missed the measured gap, mostly an edge of absorption, by 0.7 eV on average, and was usually too wide."}, "notes": ["Whether the gap is direct is judged in the zone of the magnetic cell, which is twice as large as the crystal's primitive cell and folds its bands.", "Excitations within a partly filled d shell can absorb light far below this gap.", "The remaining notes are on the crystal's structure and ground state.", "r²SCAN+U can choose the wrong magnetic order, or give one to a crystal that really has none."], "caution": "The crystal's structure or ground state is in some doubt; see the notes after the results.", "values": {"band_gap_eV": 3.47, "gap_type": "indirect, but nearly direct", "least_direct_gap_eV": 3.48, "sizes_of_the_largest_moments_within_atomic_spheres_μB": {"Fe": 3.47}}, "structure": {"cell": {"a": 10.073, "b": 8.881, "c": 5.358, "beta": 112.02}, "sites": [["Mg", "4e", 0, 0.2614, 0.25], ["Fe", "4e", 0, 0.9031, 0.25], ["Si", "8f", 0.2063, 0.4117, 0.6959], ["O", "8f", 0.1184, 0.2582, 0.6494], ["O", "8f", 0.121, 0.096, 0.1765], ["O", "8f", 0.1523, 0.5288, 0.8779]], "relaxed_in": "r²SCAN+U (U = 2.5 eV on Fe)", "starting_structure": "a calculated one from the Materials Project"}, "ground_state": {"method": "r²SCAN+U", "program": "dft", "energy_above_hull_meV_per_atom": 32, "band_gap_eV": 2.95, "magnetic_order": "antiferromagnetic"}, "notes_on_the_results": {"notes": ["The remaining notes are on the crystal's structure and ground state.", "The crystal's relaxation moved far from the starting structure.", "The crystal lies 32 meV per atom above another structure of this formula, one from the Materials Project in space group Pbca."]}, "run_times": {"this_property": ["HSE06 single point with band energies (40 atoms, 16 k-points, bands at 4 k-points, spin-polarised): 81 s on 16 vCPUs (AMD EPYC)."]}}